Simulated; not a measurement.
{"formula": "Na2CuMnO4", "space_group": "P2/m", "property": "relaxed structure and formation energy", "method": {"name": "r²SCAN+U (U = 1.7 eV on Mn)", "program": "dft", "known_error": "On oxides and halides with a U in our tests, it missed measured formation enthalpies by 0.03 eV per atom and volumes by 1% on average. Its competing phases and elements may have used any of our builds. Put on one zero, their energies agreed within 0.13 meV per atom in nine of ten, but about one magnetic run in fifty ended in another state."}, "notes": ["A learned potential took the relaxation's first steps, and DFT finished it. No distortion of lower symmetry was looked for, except any that an order of spins or orbitals brings, so the crystal may be unstable against one.", "The hull is built from a list of measured and predicted phases of these elements, in the same method. Most of those were relaxed by a learned potential and then loosely by DFT, which in a few left the potential's cell as it was.", "The energies of the metals with a U, and of O₂, F₂ and Cl₂, each have a shift that is fitted to measured formation enthalpies.", "A label such as Na1 counts that element's sites, in the structure's order.", "The formation energy is relative to bcc Na, fcc Cu, Mn's fitted energy and O₂'s fitted energy.", "Our list of phases has no other structure of this formula, so none was compared.", "r²SCAN binds monovalent Cu in oxides too weakly against divalent Cu and the metal, by about 0.1 eV for each Cu atom in our test against measurement. So it makes Cu₂O unstable against CuO and Cu, though the real one is stable.", "Its gap is called direct or indirect in the zone of the magnetic cell, which is twice as large as the crystal's primitive cell and folds its bands.", "In our tests on oxides, the gap in r²SCAN with a U missed measured ones by 0.5 eV on average, and was about as often too wide as too narrow.", "r²SCAN+U can choose the wrong magnetic order, or give one to a crystal that really has none."], "caution": "Some of these results are doubtful; see the notes after them.", "values": {"formation_energy_eV_per_atom": -1.622, "energy_above_hull_meV_per_atom": 42, "band_gap_eV": 0.55, "gap_is_direct": false, "least_direct_gap_eV": 0.67, "density_g_per_cm3": 4.31, "volume_Å3_per_atom": 10.99, "magnetic_order": "antiferromagnetic", "kind_of_order_is_decided_in_this_method": true, "net_moment_μB_per_formula_unit": 0.0, "dimensions_of_bonding": 3, "is_polar": false, "nearest_neighbours_Å": {"Cu–O": 1.85, "Mn–O": 1.91, "Na–O": 2.32}, "neighbours": {"Na1": "6 O (4 at 2.32 and 2 at 2.57 Å) [NaO₆ octahedron, uneven bonds, angles 74 to 106°]", "Na2": "6 O (2 at 2.32 and 4 at 2.36 Å) [NaO₆ octahedron, angles 73 to 107°]", "Cu": "6 O (4 at 1.85 and 2 at 2.76 Å) [CuO₄ square, angles 82 to 98°]", "Mn": "6 O (4 at 1.91 and 2 at 2.53 Å)", "O1": "2 Cu at 1.85 Å (98° apart), 3 Na (2 at 2.36 and 1 at 2.57 Å) and 1 Mn at 2.53 Å", "O2": "2 Mn at 1.91 Å (94° apart), 3 Na at 2.32 Å and 1 Cu at 2.76 Å"}, "shortest_distances_of_other_pairs_Å": {"Na–Na": 2.8, "Cu–Cu": 2.8, "Mn–Mn": 2.8, "Na–Cu": 3.11, "Na–Mn": 3.11, "Cu–Mn": 3.3}, "lowest_mixture_of_other_formulas": [{"formula": "Na2MnO3", "space_group": "C2/m", "share_of_atoms": 0.75, "formation_energy_eV_per_atom": -1.938, "structure_is_from": "the Materials Project"}, {"formula": "CuO", "space_group": "C2/c", "share_of_atoms": 0.25, "formation_energy_eV_per_atom": -0.845, "structure_is_from": "the Materials Project"}], "energy_above_that_mixture_meV_per_atom": 42}, "structure": {"cell": {"a": 5.882, "b": 2.801, "c": 5.974, "beta": 116.74}, "sites": [["Na", "1a", 0, 0, 0], ["Na", "1f", 0, 0.5, 0.5], ["Cu", "1e", 0.5, 0.5, 0], ["Mn", "1g", 0.5, 0, 0.5], ["O", "2m", 0.3079, 0, 0.8032], ["O", "2n", 0.2723, 0.5, 0.3153]], "relaxed_in": "r²SCAN+U (U = 1.7 eV on Mn)", "before_relaxation": {"source": "a calculated one from the Alexandria database", "space_group": "P2/m", "cell": {"a": 6.008, "b": 2.855, "c": 6.117, "beta": 117.45}, "sites": [["Na", "1a", 0, 0, 0], ["Na", "1f", 0, 0.5, 0.5], ["Cu", "1e", 0.5, 0.5, 0], ["Mn", "1g", 0.5, 0, 0.5], ["O", "2m", 0.311, 0, 0.8026], ["O", "2n", 0.2692, 0.5, 0.3182]]}}, "notes_on_the_results": {"notes": ["Through its 6 O, Na1 shares edges with 6 Na, 4 Cu and 2 Mn, and corners with 6 Mn. Through its 6 O, Na2 shares edges with 6 Na, 2 Cu and 4 Mn, and corners with 6 Cu. Through its 6 O, Cu shares edges with 6 Na, 2 Cu and 4 Mn, and corners with 6 Na. Through its 6 O, Mn shares edges with 6 Na, 4 Cu and 2 Mn, and corners with 6 Na.", "The relaxed crystal is itself among the listed phases, one from Alexandria.", "Occupations of the d shells' natural orbitals, out of 1 for each spin, with U = 1.7 eV on Mn: Mn, majority 1.00, 0.99 × 2, 0.97, 0.47 and minority 0.28, 0.11, 0.10, 0.09 × 2.", "The electrons with a U may settle in several states, and this is the lowest that a search found in this cell."]}, "run_times": {"relaxation_and_ground_state": ["The learned potential PET-OMat, first guess at the structure, which DFT may not use (8 atoms): 19 s on 4 vCPUs (Intel Xeon).", "r²SCAN+U single point, 13 runs (spin-polarised): from 15 s (8 atoms, 240 k-points, light settings) to 44 s (8 atoms, 420 k-points) on 4 vCPUs (Intel Xeon), summing to 4.8 min.", "r²SCAN+U single point, 10 runs (spin-polarised): from 7 s (16 atoms, 120 k-points, light settings) to 46 s (16 atoms, 240 k-points) on 16 vCPUs, summing to 2.5 min.", "r²SCAN+U search for the lowest filling of the orbitals, 2 runs (spin-polarised, light settings): 13 s (8 atoms, 45 k-points) and 14 s (16 atoms, 16 k-points) on 4 vCPUs (Intel Xeon).", "r²SCAN+U relaxation, 2 runs (spin-polarised): 15 s (8 atoms, 200 k-points, 7 steps) and 36 s (16 atoms, 240 k-points, 6 steps) on 16 vCPUs.", "r²SCAN+U single point with band energies, 3 runs (16 atoms, 240 k-points, spin-polarised): from 20 s (bands at 35 k-points) to 48 s (bands at 30 k-points) on 16 vCPUs, summing to 1.7 min.", "Together these used 1.7 vCPU-hours."]}}